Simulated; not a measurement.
{"formula": "TlAgRhF6", "space_group": "P312", "property": "effective masses", "method": {"name": "r²SCAN without spin–orbit coupling or phonons, as the bare bands' conductivity masses, averaged over each edge's carriers at 300 K", "program": "The DFT code and BoltzTraP2 26.3.1"}, "notes": ["A carrier's mass is the harmonic mean over directions.", "The distance to the next band is the least at one k-point, among the states within 0.1 eV of the edge.", "The masses are averaged over magnetic domains.", "A density-of-states mass is that of one band with both spins which would hold as many carriers.", "The moments are held in their order, which a real crystal may have lost at 300 K. Another order, even of nearly the same energy, can halve or double a heavy mass.", "Coordinates of k are in the reciprocal axes of the conventional cell.", "The remaining notes are on the crystal's structure and ground state.", "With spin–orbit coupling a gap in r²SCAN is usually too narrow, so it needn't be nearer the real one than the gap without.", "The magnetic orders were compared without spin–orbit coupling, which is strong on Rh, and can change which is lowest.", "r²SCAN can choose the wrong magnetic order, or give one to a crystal that really has none."], "caution": "Some of these results are doubtful; see the notes after them.", "structure": {"cell": {"a": 5.93, "c": 5.315}, "sites": [["Tl", "1a", 0, 0, 0], ["Ag", "1d", "1/3", "2/3", 0.5], ["Rh", "1f", "2/3", "1/3", 0.5], ["F", "6l", 0.3994, 0.0574, 0.7007]], "relaxed_in": "r²SCAN", "starting_structure": "a calculated one from the Alexandria database"}, "values": {"electron_mass_mₑ": 6.5, "electron_masses_by_direction_mₑ": {"in the ab plane": 5.7, "along c": 8.9}, "electron_density_of_states_mass_mₑ": 6.7, "effective_density_of_conduction_states_at_300_K_per_cm3": 4.4e+20, "conduction_bottom_at": "near k = (0.3, −0.15, 0.41)", "distance_to_the_next_conduction_band_of_its_spin_eV": 2.31, "distance_to_the_conduction_bottom_of_the_other_spin_eV": 2.2, "hole_mass_mₑ": 20, "hole_masses_by_direction_mₑ": {"in the ab plane": 16, "along c": 34}, "hole_density_of_states_mass_mₑ": 12, "effective_density_of_valence_states_at_300_K_per_cm3": 9.9e+20, "valence_top_at": "near k = (0.3, −0.15, 0.41)", "distance_to_the_next_valence_band_of_its_spin_eV": 0.05, "distance_to_the_valence_top_of_the_other_spin_eV": 0.12}, "ground_state": {"method": "r²SCAN", "program": "dft", "energy_above_hull_meV_per_atom": 54, "magnetic_order": "ferromagnetic", "kind_of_order_is_decided_in_this_method": false}, "notes_on_the_results": {"notes": ["Spin–orbit coupling, which is left out, may take much of r²SCAN's gap, so the real masses may be far from these, and even several times lighter.", "HSE06 puts the conduction bottom near k = (0.42, −0.21, 0.4), so the electrons' masses may differ from these.", "HSE06 puts the valence top near k = (0.42, −0.21, 0.4), so the holes' masses may differ from these.", "The gap of these bands, 0.11 eV, is well under HSE06's, 1.24, so their edges may be other states than the real ones, or have other shapes.", "The remaining notes are on the crystal's structure and ground state.", "The magnetic order is undecided, since an order that lay near or below parallel spins in rougher runs has no final run on this structure.", "A distortion to a lower symmetry strains the crystal by up to 0.5% and shifts atoms by up to 0.05 Å, which is averaged out in the structure that is given.", "Without a U, the gap in r²SCAN of a compound with moments on an open d shell can be several times too narrow."], "on_the_method": {"known_error": "We have no test on magnets or on bands as narrow as its electrons' and holes', whose masses depend strongly on the functional, and whose real carriers often hop as small polarons."}}, "run_times": {"this_property": ["r²SCAN single point with band energies, 5 runs (9 atoms, 240 k-points, spin-polarised): from 71 s (bands at 103 k-points) to 2.8 min (bands at 320 k-points) on 4 vCPUs (Intel Xeon), summing to 10 min.", "BoltzTraP2, band interpolation and Boltzmann transport (9 atoms, 8 bands, 366 irreducible k-points): 7 s on 4 vCPUs (Intel Xeon).", "Together these used 42 vCPU-minutes."]}}